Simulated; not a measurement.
{"series": "Responses to fields and strains: HfO2 with 4 Y on cation sites, 2 X on cation sites and 2 anion vacancies, in a cell of 32 formula units, stress-free", "what_changes": "the element X", "about": "These values are gathered from the members' own records, and the series may have further members that aren't given here. A pair of members is compared in the methods that have both. The methods disagree on it if two put it in opposite orders, each by more than any stated margin, and it's otherwise too close to tell if one is within that margin. Signs are counted likewise. A percentage is null where the mean size is within the margin. Agreement between methods doesn't show that they're right.", "quantities": [{"quantity": "the polar phase's mean static permittivity", "methods_and_checks": ["DFT, for one domain at 0 K, from structures that the learned potential PET-MAD proposed. Each functional has its own relaxations. Against measurements, the static permittivity of stress-free cells in r²SCAN+rVV10 had errors of −31 to +145% (8 values) in HfO2 and its alloys and −11 to +27% (6 values) in ZrO2 and its alloys."], "members": [{"member": "Si", "note": "In r²SCAN+rVV10, r²SCAN, PBEsol and HSE06 the polar cell lies 26 to 41% of the way from the pure phase to the tetragonal phase, so its piezoelectric constants can be far from an undistorted one's.", "r²SCAN+rVV10": 25.8, "r²SCAN": 30.9, "PBEsol": 27.4, "LDA": 24.6, "HSE06": 30.7}, {"member": "Ge", "r²SCAN+rVV10": 22.4, "r²SCAN": 23.0, "PBEsol": 24.1, "LDA": 24.2, "HSE06": 22.4}, {"member": "Ce", "note": "In every method the polar cell lies 40 to 42% of the way from the pure phase to the tetragonal phase, so its piezoelectric constants can be far from an undistorted one's.", "r²SCAN+rVV10": 25.6, "r²SCAN": 26.9, "PBEsol": 27.4, "LDA": 26.1, "HSE06": 26.3}, {"member": "Ti", "note": "In every method the polar cell lies 25% of the way from the pure phase to the antipolar phase, so its piezoelectric constants can be far from an undistorted one's.", "r²SCAN+rVV10": 23.0, "r²SCAN": 23.6, "PBEsol": 24.4, "LDA": 23.3, "HSE06": 22.9}], "agreement": {"margin": 0.3, "all methods": {"on_each_member's_sign": {"agree": 4, "disagree": 0}, "on_each_pair's_order": {"agree": 4, "disagree": 2}}, "r²SCAN against r²SCAN+rVV10": {"on_each_member's_sign": {"agree": 4, "disagree": 0}, "on_each_pair's_order": {"agree": 5, "disagree": 0, "too_close_to_tell": 1}, "mean_difference": 1.9, "mean_absolute_difference_as_percent_of_the_mean_size": 7.9, "mean_absolute_difference_in_changes_between_members_as_percent_of_their_mean_size": 110.9}, "PBEsol against r²SCAN+rVV10": {"on_each_member's_sign": {"agree": 4, "disagree": 0}, "on_each_pair's_order": {"agree": 4, "disagree": 0, "too_close_to_tell": 2}, "mean_difference": 1.62, "mean_absolute_difference_as_percent_of_the_mean_size": 6.7, "mean_absolute_difference_in_changes_between_members_as_percent_of_their_mean_size": 10.2}, "LDA against r²SCAN+rVV10": {"on_each_member's_sign": {"agree": 4, "disagree": 0}, "on_each_pair's_order": {"agree": 4, "disagree": 1, "too_close_to_tell": 1}, "mean_difference": 0.35, "mean_absolute_difference_as_percent_of_the_mean_size": 3.9, "mean_absolute_difference_in_changes_between_members_as_percent_of_their_mean_size": 71.9}, "HSE06 against r²SCAN+rVV10": {"on_each_member's_sign": {"agree": 4, "disagree": 0}, "on_each_pair's_order": {"agree": 5, "disagree": 0, "too_close_to_tell": 1}, "mean_difference": 1.37, "mean_absolute_difference_as_percent_of_the_mean_size": 5.9, "mean_absolute_difference_in_changes_between_members_as_percent_of_their_mean_size": 122.7}}}, {"quantity": "the polar phase's e33, in C/m²", "methods_and_checks": ["DFT, for one domain at 0 K, from structures that the learned potential PET-MAD proposed. Each functional has its own relaxations. Signs are for an axis along the polarisation, as counted from the fluorite structure. This quantity wasn't checked against measurements in HfO2 or ZrO2."], "members": [{"member": "Si", "note": "In r²SCAN+rVV10, r²SCAN, PBEsol and HSE06 the polar cell lies 26 to 41% of the way from the pure phase to the tetragonal phase, so its piezoelectric constants can be far from an undistorted one's.", "r²SCAN": -2.37, "PBEsol": -1.66, "LDA": -1.41, "HSE06": -1.41}, {"member": "Ge", "r²SCAN": -0.9, "PBEsol": -1.14, "LDA": -1.62, "HSE06": -0.9}, {"member": "Ce", "note": "In every method the polar cell lies 40 to 42% of the way from the pure phase to the tetragonal phase, so its piezoelectric constants can be far from an undistorted one's.", "r²SCAN": -0.45, "HSE06": -0.47}, {"member": "Ti", "note": "In every method the polar cell lies 25% of the way from the pure phase to the antipolar phase, so its piezoelectric constants can be far from an undistorted one's.", "r²SCAN": -0.57, "PBEsol": -0.6, "LDA": -0.65, "HSE06": -0.58}]}, {"quantity": "the polar phase's d33 with its plane clamped, in pm/V", "methods_and_checks": ["DFT, for one domain at 0 K, from structures that the learned potential PET-MAD proposed. Each functional has its own relaxations. Signs are for an axis along the polarisation, as counted from the fluorite structure. This quantity wasn't checked against measurements in HfO2 or ZrO2."], "members": [{"member": "Si", "note": "In r²SCAN+rVV10, r²SCAN, PBEsol and HSE06 the polar cell lies 26 to 41% of the way from the pure phase to the tetragonal phase, so its piezoelectric constants can be far from an undistorted one's.", "r²SCAN": -7.99, "PBEsol": -5.36, "LDA": -4.2, "HSE06": -4.34}, {"member": "Ge", "r²SCAN": -2.6, "PBEsol": -3.76, "LDA": -6.07, "HSE06": -2.57}, {"member": "Ce", "note": "In every method the polar cell lies 40 to 42% of the way from the pure phase to the tetragonal phase, so its piezoelectric constants can be far from an undistorted one's.", "r²SCAN": -1.11, "PBEsol": -1.31, "HSE06": -1.16}, {"member": "Ti", "note": "In every method the polar cell lies 25% of the way from the pure phase to the antipolar phase, so its piezoelectric constants can be far from an undistorted one's.", "r²SCAN": -1.44, "LDA": -1.62, "HSE06": -1.44}]}, {"quantity": "the tetragonal phase's mean static permittivity", "methods_and_checks": ["DFT, for one domain at 0 K, from structures that the learned potential PET-MAD proposed. Each functional has its own relaxations. Against measurements, the static permittivity of stress-free cells in r²SCAN+rVV10 had errors of −31 to +145% (8 values) in HfO2 and its alloys and −11 to +27% (6 values) in ZrO2 and its alloys."], "members": [{"member": "Si", "note": "In every method the tetragonal cell has distorted with the cell's own period, and only 51 to 72% of the Hf and Zr that could have eight bonds keep them. That can halve its permittivity. In r²SCAN+rVV10 the tetragonal cell would deform if it were wholly free, so its permittivity is only that of a held cell. The other methods weren't tested for that.", "PBEsol": 29.8, "LDA": 27.9, "HSE06": 28.2}, {"member": "Ge", "note": "In every method the tetragonal cell has distorted with the cell's own period, and only 41 to 77% of the Hf and Zr that could have eight bonds keep them. That can halve its permittivity.", "r²SCAN+rVV10": 30.4, "r²SCAN": 31.7, "PBEsol": 33.0, "LDA": 31.6, "HSE06": 29.9}, {"member": "Ce", "note": "In every method the tetragonal cell has distorted with the cell's own period, and only 15 to 72% of the Hf and Zr that could have eight bonds keep them. That can halve its permittivity. The tetragonal phase's ions don't respond linearly to fields of ±1 MV/cm in r²SCAN+rVV10, so its linear values may hold only for much smaller ones.", "r²SCAN+rVV10": 41.3, "r²SCAN": 26.4, "PBEsol": 40.4, "LDA": 32.2, "HSE06": 25.3}, {"member": "Ti", "note": "In every method the tetragonal cell has distorted with the cell's own period, and only 41 to 46% of the Hf and Zr that could have eight bonds keep them. That can halve its permittivity.", "r²SCAN+rVV10": 28.9, "r²SCAN": 30.0, "PBEsol": 30.3, "LDA": 29.0, "HSE06": 28.7}]}, {"quantity": "the monoclinic phase's mean static permittivity", "methods_and_checks": ["DFT, for one domain at 0 K, from structures that the learned potential PET-MAD proposed. Each functional has its own relaxations. Against measurements, the static permittivity of stress-free cells in r²SCAN+rVV10 had errors of −31 to +145% (8 values) in HfO2 and its alloys and −11 to +27% (6 values) in ZrO2 and its alloys."], "members": [{"member": "Si", "r²SCAN+rVV10": 16.3, "r²SCAN": 16.7, "PBEsol": 17.2, "LDA": 16.4, "HSE06": 16.2}, {"member": "Ge", "r²SCAN+rVV10": 16.8, "r²SCAN": 17.3, "PBEsol": 17.7, "LDA": 16.9, "HSE06": 16.8}, {"member": "Ce", "r²SCAN+rVV10": 18.1, "r²SCAN": 18.4, "PBEsol": 18.8, "LDA": 18.0, "HSE06": 17.6}, {"member": "Ti", "r²SCAN+rVV10": 18.1, "r²SCAN": 18.8, "PBEsol": 18.9, "LDA": 17.9, "HSE06": 19.1}], "agreement": {"margin": 0.2, "all methods": {"on_each_member's_sign": {"agree": 4, "disagree": 0}, "on_each_pair's_order": {"agree": 5, "disagree": 0, "too_close_to_tell": 1}}, "r²SCAN against r²SCAN+rVV10": {"on_each_member's_sign": {"agree": 4, "disagree": 0}, "on_each_pair's_order": {"agree": 5, "disagree": 0, "too_close_to_tell": 1}, "mean_difference": 0.475, "mean_absolute_difference_as_percent_of_the_mean_size": 2.7, "mean_absolute_difference_in_changes_between_members_as_percent_of_their_mean_size": 19.4}, "PBEsol against r²SCAN+rVV10": {"on_each_member's_sign": {"agree": 4, "disagree": 0}, "on_each_pair's_order": {"agree": 5, "disagree": 0, "too_close_to_tell": 1}, "mean_difference": 0.825, "mean_absolute_difference_in_changes_between_members_as_percent_of_their_mean_size": 10.4}, "LDA against r²SCAN+rVV10": {"on_each_member's_sign": {"agree": 4, "disagree": 0}, "on_each_pair's_order": {"agree": 5, "disagree": 0, "too_close_to_tell": 1}, "mean_difference": -0.025, "mean_absolute_difference_as_percent_of_the_mean_size": 0.7, "mean_absolute_difference_in_changes_between_members_as_percent_of_their_mean_size": 16.4}, "HSE06 against r²SCAN+rVV10": {"on_each_member's_sign": {"agree": 4, "disagree": 0}, "on_each_pair's_order": {"agree": 5, "disagree": 0, "too_close_to_tell": 1}, "mean_difference": 0.1, "mean_absolute_difference_as_percent_of_the_mean_size": 2.3, "mean_absolute_difference_in_changes_between_members_as_percent_of_their_mean_size": 68.7}}}]}